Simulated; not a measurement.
{"formula": "K3PrHo2Te6", "space_group": "C2/m", "property": "effective masses", "method": {"name": "r²SCAN+rVV10 without spin–orbit coupling or phonons, as the bare bands' conductivity masses, averaged over each edge's carriers at 300 K", "program": "Our DFT code and BoltzTraP2 26.3.1", "known_error": "We have no test with 4f electrons in the core, and in our tests against HSE06 with spin–orbit coupling, r²SCAN's mean masses were 8% off for the electrons of 12 semiconductors and 13% off for the holes of nine, which were mostly too light."}, "notes": ["A carrier's mass is the harmonic mean over directions.", "The distance to the next band is the least at one k-point, among the states within 0.1 eV of the edge.", "Spin–orbit coupling on its heavy atoms can change the masses markedly.", "Real 4f levels, which are left out, can lie within the gap, and then take the place of a band edge.", "Coordinates of k are in the reciprocal axes of the conventional cell.", "The remaining notes are on the crystal's structure and ground state.", "Pr and Ho are calculated as trivalent, with their 4f electrons held in the core, so those moments and levels are left out. Their PAW files are pslibrary's, regenerated with an added f projector that was set by agreement with VASP.", "The gap in r²SCAN+rVV10 is typically 20 to 30% too narrow, by our tests.", "With spin–orbit coupling a gap in r²SCAN+rVV10 is usually too narrow, so it needn't be nearer the real one than the gap without.", "The ground state's values with spin–orbit coupling are our DFT code's without it, plus the changes that VASP finds in r²SCAN, since our DFT code can't add it with our PAW files that hold 4f electrons in the core."], "caution": "The crystal's structure or ground state is in some doubt; see the notes after the results.", "values": {"electron_mass_mₑ": 0.49, "electron_masses_by_direction_mₑ": {"along b": 0.42, "along a": 0.42, "normal to the ab plane": 0.73}, "electron_density_of_states_mass_mₑ": 1.4, "effective_density_of_conduction_states_at_300_K_per_cm3": 4e+19, "conduction_bottom_at": "zone-boundary point k = (0, 1, 0)", "distance_to_the_next_conduction_band_eV": 0.22, "hole_mass_mₑ": 0.53, "hole_masses_by_direction_mₑ": {"along a": 0.38, "along b": 0.38, "normal to the ab plane": 2.2}, "hole_density_of_states_mass_mₑ": 0.97, "effective_density_of_valence_states_at_300_K_per_cm3": 2.4e+19, "valence_top_at": "Γ", "distance_to_the_next_valence_band_eV": 0.0}, "structure": {"cell": {"a": 7.787, "b": 13.49, "c": 8.511, "beta": 107.78}, "sites": [["K", "2a", 0, 0, 0], ["K", "4g", 0, 0.3368, 0], ["Pr", "2d", 0, 0.5, 0.5], ["Ho", "4h", 0, 0.1672, 0.5], ["Te", "4i", 0.2269, 0, 0.7125], ["Te", "8j", 0.2434, 0.3281, 0.7139]], "relaxed_in": "r²SCAN+rVV10", "starting_structure": "a calculated one from the Alexandria database"}, "ground_state": {"method": "r²SCAN+rVV10", "program": "our DFT code", "energy_above_hull_meV_per_atom": 4, "magnetic_order_without_4f_moments": "none"}, "notes_on_the_results": {"notes": ["Two bands meet at the valence top, to within 5 meV.", "The remaining notes are on the crystal's structure and ground state.", "The ground state's band edges weren't searched for again with spin–orbit coupling, so its gap with that may be too wide."]}, "run_times": {"this_property": ["Our DFT code, r²SCAN+rVV10 single point with band energies, 6 runs (12 atoms, 3×3×3 k-mesh): from 8 s (bands at 174 k-points) to 56 s (bands at 264 k-points) on 16 vCPUs, summing to 3.2 min.", "BoltzTraP2, band interpolation and Boltzmann transport (12 atoms, 6 bands, 726 irreducible k-points): 15 s on 4 vCPUs (AMD EPYC).", "Together these used 52 vCPU-minutes."]}}